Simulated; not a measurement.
{"fragment": "RhCl(PF3)2", "formula": "RhP2ClF6", "covered_by": "B*, 20 in the cell, or 11.2 a nm²", "face": "Rh(211)", "about": "Part of a network of reactions for the thermal atomic layer deposition of Rh on itself. The slab was cut from the crystal at rev-vdW-DF2's lattice (a = 3.811 Å), and is 8.4 Å thick, with its lowest 50% of atoms held. It has (111) terraces three atoms wide, between (100) steps. In rev-vdW-DF2's tests of this slab with Cl, CO and an adatom, a finer k-mesh than the energies' moved an energy of adsorption by up to 0.02 eV (1.3%), a wider cell (where the site was the same) by 0.006 eV (0.4%), and more held layers by 0.03 eV (1.7%), where the percentages are of those energies' mean size. The clean slab has no moment in rev-vdW-DF2, but r²SCAN+rVV10 has a magnetic state that is 2 meV an atom lower, which isn't used.", "method": "Plane-wave PAW DFT in our DFT code. rev-vdW-DF2 made the structures and vibrations, from starts that learned potentials proposed, and r²SCAN+rVV10, optB88-vdW and RPBE are single points on those structures. optB88-vdW is close kin to rev-vdW-DF2, so their agreement shows little. RPBE has no dispersion, so it binds large fragments too weakly, to the slab and to each other. A star marks what is adsorbed. Energies are electronic, with no zero-point energy unless they say so. PET-MAD ran with D3 dispersion. The slab is Rh120, with its lowest 60 atoms held, in a cell of 1.78 nm² by 27.5 Å, with a dipole correction. Its k-mesh is 2×2 shifted for structures and 2×2 shifted for energies, which are extrapolated from a Gaussian smearing of 0.2 eV. Each energy had a search for lower electronic states. rev-vdW-DF2's also tested for a magnet, and the other methods have spin only where it found one. In a bond or a structure the slab's atoms are marked (s) and the layer's (l), and z is from the slab's highest atom under the layer alone. Atoms count as bonded within 1.22 times the sum of their covalent radii plus 0.1 Å, and hollows of different stacking aren't told apart. Wavenumbers are with the slab held still, so by the reduced mass the stretch of a bond to one of its atoms is too low, by up to about half where that atom is much the lighter. The layer is held still too, so the stretch of a heavy atom's bond to one of its light atoms can be several times too low. The layer serves as the surface. Its atoms stay near their places in the lowest arrangement found in which all touch the slab, and none of the slab's moves by over about 1.8 Å. Each energy is taken against that layer alone. Whatever the equation names is added to the whole layer. Whether such a layer would form, or last at a process's temperature, isn't tested here.", "the_layer_alone_in_rev-vdW-DF2": {"copies_by_their_bonds": {"B to 5 Rh": 11, "B to 6 Rh": 6, "B to 7 Rh": 2, "B to 3 Rh": 1}, "contacts_of_bonding_length_between_copies": {"B–B": 2}, "copies_under_a_slab_atom": 9, "it_rebuilds_the_face": "It moves atoms of the slab by up to about 1.6 Å."}, "known_errors": ["Against 9 binding energies of H, O and small molecules on Ru, Rh and Ir, derived from measurements, the mean absolute error was 0.33 eV (29% of the mean size) in rev-vdW-DF2, 0.49 (43%) in r²SCAN+rVV10, 0.33 (29%) in optB88-vdW and 0.29 (25%) in RPBE. In rev-vdW-DF2, all of them were too strong. RPBE's error is mostly that of NH₃ and two alkanes, which it binds too weakly or not at all. In rev-vdW-DF2, 7 differences between them of over 0.2 eV (0.61 on average) were 25% off, and 100% had the right sign. So rev-vdW-DF2 missed our pass mark (0.2 eV and 25%, with differences under 50% off and 85% right in sign). Trends between faces are barely tested. No measured case had a halogen, a precursor or a large ligand, or was on Mo or a compound.", "In all 26 whole reactions that were checked against tabulated enthalpies (of metal halides, carbonyls and RuO₄), all four methods put the way from the gaseous precursor to the film too far uphill, by a mean 1.6 to 1.9 eV a molecule (47% to 57% of the mean size). Their spread doesn't show this error, and how it's shared among the steps is unknown.", "That check is of clean faces. Among spectators only two values were checked, water's binding among O on Ru and CO's barrier to burning among O on Rh (with 0.44 of a layer, against the measured 0.5), and the mean absolute error was 0.18 eV (20% of the mean size) in rev-vdW-DF2, 0.33 (37%) in r²SCAN+rVV10, 0.18 (21%) in optB88-vdW and 0.27 (30%) in RPBE. These are too few for a pass.", "A lower arrangement may exist. A fragment that is no step's reactant has seldom had such a start.", "Of 161 random states and tops on covered faces, a search twice as long from another seed found one lower by over 0.1 eV for 29 (18%), by 1.12 eV at most, and only a higher one for 25. It found one for 1 of the 2 that had none.", "In 14 random cases with no spin in the narrower cells, VASP's r²SCAN+rVV10 gave the saddles' heights over their two ends within 0.008 eV of this program's on average (1.0% of their mean size), and 0.04 eV at worst."], "search": "The learned potential PET-MAD relaxed 112 starts, and then 96 changes to the lowest. The starts brought the free molecule down onto the layer, and as that could bond its centre to the surface, 72 more were docked. Another learned potential relaxed the lowest again, with more starts. DFT relaxed 5 of the proposed structures.", "reaction": "RhCl(PF3)2(g) → RhCl(PF3)2*", "its_energy_eV": {"covered": {"rev-vdW-DF2": -4.08, "r²SCAN+rVV10": -4.59, "optB88-vdW": -4.02, "RPBE": -2.19, "range": "2.40 eV, 65% of their mean size (0.57 eV without RPBE)", "signs": "agree"}, "clean": {"rev-vdW-DF2": -4.24, "r²SCAN+rVV10": -4.8, "optB88-vdW": -4.23, "RPBE": -2.22}}, "rise_from_the_clean_face_eV": {"rev-vdW-DF2": 0.16, "r²SCAN+rVV10": 0.22, "optB88-vdW": 0.21, "RPBE": 0.03, "range": "0.19 eV, 123% of their mean size (0.06 eV without RPBE)", "signs": "too near zero to tell"}, "in_rev-vdW-DF2": {"bonded": "Rh to 1 B and 4 Rh; Cl to 2 Rh; P to 1 Rh", "bonded_on_the_clean_face": "Rh to 5 Rh; Cl to 3 Rh; P to 1 Rh", "bonds_to_the_slab_Å": {"Rh1–B(l)": [2.03], "Rh1–Rh(s)": [2.69, 2.8, 2.94, 2.94], "Cl2–Rh(s)": [2.47, 2.49], "P8–Rh(s)": [2.2]}, "own_bonds_Å": {"Rh1–Cl2": 2.48, "Rh1–P4": 2.17, "F3–P4": 1.58, "P4–F5": 1.58, "P4–F6": 1.58, "F7–P8": 1.59, "P8–F9": 1.59, "P8–F10": 1.58}, "bader_charge_e": -0.48, "bader_charges_e": {"Rh1": -0.07, "Cl2": -0.41, "F3": -0.79, "P4": 2.42, "F5": -0.8, "F6": -0.8, "F7": -0.8, "P8": 2.37, "F9": -0.81, "F10": -0.8}, "work_function_eV": {"the_layer_alone": 5.22, "with_it": 5.44}, "wavenumbers_cm-1": "27 35 42 48 52 58 78 100 120 140 163 170 182 194 195 208 235 269 324 345 346 355 484 492 765 786 801 811 814 826", "structure_Å": "Rh1 0.00 0.00 0.90; Cl2 2.12 -1.17 1.42; F3 -0.47 -0.69 4.01; P4 -1.22 -0.45 2.64; F5 -2.09 -1.77 2.63; F6 -2.33 0.53 3.18; F7 1.93 1.97 2.38; P8 0.78 2.83 1.70; F9 1.38 4.25 2.12; F10 -0.27 2.76 2.89; Rh(s) 1.08 -2.34 -0.51; Rh(s) 0.04 2.65 -0.36; Rh(s) 0.99 0.32 -1.58; Rh(s) -2.41 1.15 0.04; B(l) -1.04 -0.17 -0.84; Rh(s) 3.39 -0.63 -0.63"}, "doubts": ["Some of these results are doubtful; see the notes after them."], "notes_on_the_results": {"doubts": ["RhCl(PF3)2* moves an atom of the slab or the layer by 0.97 Å, so it doesn't simply lie on the face as that was cut.", "On PET-MAD 46 of 112 starts of RhCl(PF3)2* broke up, so it may split as it lands. Its state is only the lowest that stayed whole.", "RhCl(PF3)2* on the clean face is 0.16 eV higher in rev-vdW-DF2 in the lowest pose found with no bond past the usual limit.", "In rev-vdW-DF2 3 of 5 starts of RhCl(PF3)2* on the clean face didn't stay as they were. The lowest of those became Rh(PF3)* + PF3* + Cl*, 0.68 eV below the given state, which may be short-lived.", "On PET-MAD 63 of 112 starts of RhCl(PF3)2* on the clean face broke up, so it may split as it lands. Its state is only the lowest that stayed whole."]}, "run_times": ["a search for a fragment's layers with the learned potential PET-MAD (162 atoms): 10,032 s on 16 vCPUs (AMD EPYC).", "anneals by molecular dynamics, and relaxations with a learned potential, and not DFT (140 atoms): 76 s on one shared H100.", "relaxations with a learned potential, and not DFT, 2 runs (140 to 150 atoms): 1 to 37 s each on one shared H100.", "rev-vdW-DF2 relaxation of a slab in our DFT code, 10 runs (140 to 150 atoms): 194 to 1,324 s each on 16 vCPUs (AMD EPYC, Intel Xeon).", "rev-vdW-DF2 single point on a slab in our DFT code, with a search for lower electronic states, 5 runs (140 to 150 atoms): 91 to 1,140 s each on 16 vCPUs (AMD EPYC, Intel Xeon).", "a search for a fragment's poses with the learned potential PET-MAD (150 atoms): 2,792 s on 16 vCPUs (AMD EPYC).", "r²SCAN+rVV10 single point on a slab in our DFT code, with a search for lower electronic states, 2 runs (140 to 150 atoms): 503 to 618 s each on 16 vCPUs (Intel Xeon).", "optB88-vdW single point on a slab in our DFT code, with a search for lower electronic states, 2 runs (140 to 150 atoms): 213 to 731 s each on 16 vCPUs (Intel Xeon).", "RPBE single point on a slab in our DFT code, with a search for lower electronic states, 2 runs (140 to 150 atoms): 81 to 86 s each on 16 vCPUs (AMD EPYC).", "rev-vdW-DF2 force constants of an adsorbate by finite differences in our DFT code, 2 runs (150 atoms): 2,701 to 4,874 s each on 16 vCPUs (Intel Xeon)."]}